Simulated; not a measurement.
{"molecule": "ZrEtCl3", "what": "How trichloro(ethyl)zirconium ionises, takes up an electron and breaks into ions, in the gas", "formula": "C2H5Cl3Zr", "ligands": {"Et": "ethyl"}, "about": "Each species is calculated as one molecule in vacuum, in its lowest form found. Molecules are chosen to fill series, and some have never been made.", "series": ["The ions of MEtCl3, in the gas", "The ions of ZrCl3X, in the gas", "The ions of ZrEt₄₋ₙClₙ, in the gas", "The ions of ZrEtClₙ, in the gas", "Ions by the loss of Et from MEtCl3, in the gas", "Ions by the loss of X from ZrCl3X, in the gas", "Ions by the loss of Et from ZrEtClₙ, in the gas", "Ions by the loss of Cl from MEtCl3, in the gas", "Ions by the loss of Cl from ZrCl3X, in the gas", "Ions by the loss of Cl from ZrEtClₙ, in the gas"], "method": {"program": "PySCF 2.15.1, with density fitting. Our own code converges most of its orbitals, by direct minimisation, moves the atoms, and does some of its sums in a faster order.", "structures": "Relaxed in ωB97X-D3(BJ) and def2-TZVP (def2-SVP on C and H past 12 atoms), with core potentials beyond Kr, and with diffuse s and p functions for an anion. Differences of its forces gave the harmonic vibrations. Hirshfeld's charges and spins rest on spherical, spin-restricted Hartree–Fock atoms in their ground configurations, with fractional fillings.", "search": "A neutral's shapes, conformers and spins were searched with the learned potential OrbMol-v2, and then with DFT. Each ion was relaxed in its likely spins, first in def2-SVP, from the neutral's structure, from forms that the potential proposed and, with up to 8 atoms, from stretched and bent ones. It's the lowest form that any start reached, even if its bonds changed. Other isomers weren't searched for, and may lie lower.", "energies": "Differences of single points on those structures, with all electrons and scalar relativity (X2C), in x2c-TZVPPall with diffuse s, p and d functions (on H, x2c-TZVPall with a diffuse s). Each electronic state is the lowest found in ωB97X-D3(BJ), and the other methods start from it. Open shells are unrestricted, and so is a singlet where that was found to lower it. The main method is ωB97M-V, whose VV10 term is added after convergence, and B2GP-PLYP is a double hybrid. Each species has the spin that is lowest in ωB97M-V, unless all three other functionals put another lower. PBE0, and r²SCAN more so, tend to spread a hole or an extra electron too widely, which makes such ions too stable. An anion counts only if it holds its electron, in ωB97M-V and at its own structure, since the energy of one that doesn't depends on the basis.", "CCSD(T)": "On BHandHLYP's determinant of the same state, in x2c-QZVPPall with diffuse s to f functions (on H, x2c-TZVPPall with diffuse s and p). The empty orbitals are cut to the natural ones with fillings over about 10⁻⁴, and MP2 adds the rest. The valence is correlated, with the outer core of groups 1 to 12 and the filled d shell of groups 13 and 14. It isn't extrapolated to a complete basis.", "shared_terms": "Every method's value includes the same spin–orbit shift, from two-component X2C with Boettger's screening, in a split-valence basis, with 30% exact and 70% non-collinear Slater exchange, whose spin part is scaled where a transition metal's spin would otherwise change. In tests that scaling itself lowered a state by up to 0.14 eV (2% of an ionisation energy), and which states had it isn't recorded. The shift can also miss much of a degenerate level's lowering, which matters most in small radicals of heavy metals. Adiabatic values and thresholds are for 0 K, with the same unscaled zero-point energies. Vertical ones have none. An affinity is positive where the anion lies below the neutral.", "neutrals_whose_search_was_refined_in_PBE0-D3(BJ)_in_dft": ["ZrEtCl3", "ZrCl3", "C2H5", "ZrEtCl2"]}, "checks_against_measurements": ["On 24 measured vertical ionisation energies of transition metals' compounds (d⁰ and d¹⁰ halides and oxides, metallocenes and two carbonyls), ωB97M-V is off by a mean of 0.22 eV (2.3%), which passes the limit of 5% that was set beforehand, as do its trends. It had no case like this one, so this counts as unchecked.", "On 23 measured adiabatic ionisation energies of transition metals' compounds (small oxides, carbonyls, Cp compounds and three monofluorides), ωB97M-V is off by a mean of 0.22 eV (2.9%), which passes the limit of 5% that was set beforehand, as do its trends. It had no case like this one, so this counts as unchecked.", "On 36 measured adiabatic electron affinities of transition metals' compounds (mostly oxides and carbonyls, with only two halides), ωB97M-V is off by a mean of 0.20 eV (9.8%), which passes the limit of 12% that was set beforehand, as do its trends. It had no case like this one, so this counts as unchecked.", "On 14 measured vertical detachment energies (two thirds of them of metal halides' closed-shell anions), ωB97M-V is off by a mean of 0.13 eV (2.7%), but that is too few to judge. It gave no value for 1 more. Its mean signed error is -2.0%, and its largest is 0.22 eV. Its differences between related molecules are 17% off, and 5 of the 5 that are clearly not zero have the right sign. The other methods' mean errors are PBE0-D3(BJ) 11.1% on 14, r²SCAN-D4 15.0% on 14, B2GP-PLYP-D3(BJ) 5.4% on 14, CCSD(T) 1.2% on 14.", "On 16 measured thresholds of dissociative ionisation (of halomethanes, three hydrides and three carbonyls), ωB97M-V is off by a mean of 0.25 eV (2.1%), which passes the limit of 3% that was set beforehand, as do its trends. It had no case like this one, so this counts as unchecked.", "Vertical affinities and the other thresholds have no check of their own."], "check_of_the_search": "120 of these molecules, of up to 25 atoms, were drawn at random and calculated again from other starts, with twice the search. Of 63 main-group ones, 59 kept their ionisation energies and adiabatic affinity within 0.05 eV (about 0.5% of an ionisation energy), and in 1 a value changed by over 0.2 eV or only one search found the ion. Of 57 with a transition metal, 54 kept their ionisation energies and adiabatic affinity within 0.05 eV (about 0.5% of an ionisation energy), and in none a value changed by over 0.2 eV or only one search found the ion.", "check_in_a_second_code": "Psi4 1.11 repeated ωB97M-V's single points for 56 small molecules drawn at random, from its own first guess and with no search for the electronic state. Of 99 adiabatic ionisation energies and affinities, 88 agree within 0.02 eV (about 0.2% of an ionisation energy, or 1% of an affinity), and 9 differ by over 0.1 eV. In 8 of those Psi4's total energies are the higher, as they would be if it stopped in a higher state. The median difference is 0.3 meV. ", "doubts": ["Some of these results are doubtful; see the notes after them."], "ionisation": {"vertical_ionisation_energy": {"eV": {"ωB97M-V": 9.83, "PBE0-D3(BJ)": 9.66, "r²SCAN-D4": 9.48, "B2GP-PLYP-D3(BJ)": 9.75, "CCSD(T)": 9.85}, "agreement": "They agree on its sign, and span 0.37 eV (4% of ωB97M-V's).", "of_which_eV": {"spin–orbit": 0.0}}, "adiabatic_ionisation_energy": {"eV": {"ωB97M-V": 8.97, "PBE0-D3(BJ)": 8.83, "r²SCAN-D4": 8.7, "B2GP-PLYP-D3(BJ)": 8.92, "CCSD(T)": 9.02}, "agreement": "They agree on its sign, and span 0.32 eV (4% of ωB97M-V's).", "of_which_eV": {"zero-point": -0.04, "spin–orbit": 0.0}}, "the_ion's_relaxation_from_the_neutral's_structure_in_ωB97M-V_eV": -0.82, "the_orbital_that_is_emptied_in_ωB97M-V": {"percent_on": {"C 2p": 60, "Zr 4d": 18, "H 1s": 11}, "rms_radius_Å": 1.6, "without_that_electron_it_is_a": "doublet"}}, "attachment": {"vertical_electron_affinity": {"eV": {"ωB97M-V": 0.67, "PBE0-D3(BJ)": 0.65, "r²SCAN-D4": 0.55, "B2GP-PLYP-D3(BJ)": 0.52, "CCSD(T)": 0.57}, "agreement": "They agree on its sign, and span 0.15 eV (22% of ωB97M-V's).", "of_which_eV": {"spin–orbit": 0.01}}, "adiabatic_electron_affinity": {"eV": {"ωB97M-V": 1.25, "PBE0-D3(BJ)": 1.15, "r²SCAN-D4": 1.12, "B2GP-PLYP-D3(BJ)": 1.1, "CCSD(T)": 1.16}, "agreement": "They agree on its sign, and span 0.15 eV (12% of ωB97M-V's).", "of_which_eV": {"zero-point": 0.03, "spin–orbit": 0.0}}, "anion's_vertical_detachment_energy": {"eV": {"ωB97M-V": 1.83, "PBE0-D3(BJ)": 1.77, "r²SCAN-D4": 1.68, "B2GP-PLYP-D3(BJ)": 1.7, "CCSD(T)": 1.75}, "agreement": "They agree on its sign, and span 0.15 eV (8% of ωB97M-V's).", "of_which_eV": {"spin–orbit": 0.0}}, "the_ion's_relaxation_from_the_neutral's_structure_in_ωB97M-V_eV": -0.54, "the_extra_electron's_orbital_in_the_relaxed_anion_in_ωB97M-V": {"percent_on": {"Zr 4d": 76, "Cl 3p": 9, "Zr 5s": 8, "beyond the free atoms' filled and partly filled shells": 7}, "rms_radius_Å": 1.6, "without_that_electron_it_is_a": "singlet"}}, "breaking": {"a_threshold_is": "The least energy that an electron has to bring, for two parts at rest in their lowest forms. An ion can appear later than that, since no barrier or rate of breaking is calculated, and attachment happens only at the molecule's resonances, which aren't calculated either. A negative threshold means that the step gives out energy. To break a bond into neutrals or an ion pair, an electron usually has to excite the molecule first, which can take several eV more than the energy given. Only the breaks that are listed were calculated, and another, such as one within a ligand or the loss of H2 or HX, may need less.", "breaks": [{"parts": [{"species": "ZrCl3", "name": "zirconium trichloride", "spins": {"ZrCl3": "doublet", "ZrCl3⁺": "singlet", "ZrCl3⁻": "singlet"}, "in_ωB97M-V_eV": {"adiabatic ionisation energy": 7.89, "adiabatic electron affinity": 1.42}}, {"species": "C2H5", "name": "ethyl radical", "spins": {"C2H5": "doublet", "C2H5⁺": "singlet", "C2H5⁻": "singlet"}, "in_ωB97M-V_eV": {"adiabatic ionisation energy": 7.99, "adiabatic electron affinity": -0.24}}], "thresholds": [{"bond dissociation energy at 0 K": "ZrEtCl3 → ZrCl3 + C2H5", "eV": {"ωB97M-V": 2.8, "PBE0-D3(BJ)": 2.75, "r²SCAN-D4": 2.64, "B2GP-PLYP-D3(BJ)": 2.85, "CCSD(T)": 2.85}, "agreement": "They agree on its sign, and span 0.21 eV (7% of ωB97M-V's).", "of_which_eV": {"zero-point": -0.12, "spin–orbit": 0.0}}, {"dissociative ionisation": "e⁻ + ZrEtCl3 → ZrCl3⁺ + C2H5 + 2 e⁻", "eV": {"ωB97M-V": 10.69, "PBE0-D3(BJ)": 10.56, "r²SCAN-D4": 10.41, "B2GP-PLYP-D3(BJ)": 10.68, "CCSD(T)": 10.73}, "agreement": "They agree on its sign, and span 0.32 eV (3% of ωB97M-V's).", "of_which_eV": {"zero-point": -0.11, "spin–orbit": 0.0}, "dissociation_energy_of_ZrEtCl3⁺_into_these_in_ωB97M-V_eV": 1.71}, {"dissociative ionisation": "e⁻ + ZrEtCl3 → ZrCl3 + C2H5⁺ + 2 e⁻", "eV": {"ωB97M-V": 10.79, "PBE0-D3(BJ)": 10.91, "r²SCAN-D4": 10.93, "B2GP-PLYP-D3(BJ)": 10.94, "CCSD(T)": 10.94}, "agreement": "They agree on its sign, and span 0.15 eV (1% of ωB97M-V's).", "of_which_eV": {"zero-point": -0.09, "spin–orbit": 0.0}, "dissociation_energy_of_ZrEtCl3⁺_into_these_in_ωB97M-V_eV": 1.82}, {"dissociative attachment": "e⁻ + ZrEtCl3 → ZrCl3⁻ + C2H5", "eV": {"ωB97M-V": 1.38, "PBE0-D3(BJ)": 1.46, "r²SCAN-D4": 1.36, "B2GP-PLYP-D3(BJ)": 1.55, "CCSD(T)": 1.39}, "agreement": "They agree on its sign, and span 0.19 eV (14% of ωB97M-V's).", "of_which_eV": {"zero-point": -0.15, "spin–orbit": 0.0}, "dissociation_energy_of_ZrEtCl3⁻_into_these_in_ωB97M-V_eV": 2.62}, {"dissociative attachment": "e⁻ + ZrEtCl3 → ZrCl3 + C2H5⁻", "eV": {"ωB97M-V": 3.04, "PBE0-D3(BJ)": 3.14, "r²SCAN-D4": 3.08, "B2GP-PLYP-D3(BJ)": 3.19, "CCSD(T)": 3.07}, "agreement": "They agree on its sign, and span 0.15 eV (5% of ωB97M-V's).", "of_which_eV": {"zero-point": -0.16, "spin–orbit": 0.0}, "dissociation_energy_of_ZrEtCl3⁻_into_these_in_ωB97M-V_eV": 4.29}, {"ion pair": "e⁻ + ZrEtCl3 → ZrCl3⁻ + C2H5⁺ + e⁻", "eV": {"ωB97M-V": 9.37, "PBE0-D3(BJ)": 9.62, "r²SCAN-D4": 9.65, "B2GP-PLYP-D3(BJ)": 9.64, "CCSD(T)": 9.48}, "agreement": "They agree on its sign, and span 0.28 eV (3% of ωB97M-V's).", "of_which_eV": {"zero-point": -0.11, "spin–orbit": 0.0}}]}, {"parts": [{"species": "ZrEtCl2", "name": "dichloro(ethyl)zirconium", "spins": {"ZrEtCl2": "doublet", "ZrEtCl2⁺": "singlet", "ZrEtCl2⁻": "singlet"}, "in_ωB97M-V_eV": {"adiabatic ionisation energy": 6.78, "adiabatic electron affinity, to ZrEtCl2⁻ (rearranged)": 1.0}, "notes": ["ZrEtCl2 has 1 further Zr–C contact at a bonding distance (2.58 Å) and 1 further Zr–H contact at a bonding distance (2.15 Å).", "ZrEtCl2⁻ has 1 stretched or broken Zr–H bond (3.39 Å).", "In the search's def2-SVP, the lowest form with the neutral's bonds is a singlet 0.1 eV higher, which may not be a minimum."]}, {"species": "Cl", "name": "chlorine atom", "spins": {"Cl": "doublet", "Cl⁺": "triplet", "Cl⁻": "singlet"}, "in_ωB97M-V_eV": {"adiabatic ionisation energy": 12.99, "adiabatic electron affinity": 3.59}}], "thresholds": [{"bond dissociation energy at 0 K": "ZrEtCl3 → ZrEtCl2 + Cl", "eV": {"ωB97M-V": 5.07, "PBE0-D3(BJ)": 5.02, "r²SCAN-D4": 5.08, "B2GP-PLYP-D3(BJ)": 5.15, "CCSD(T)": 5.1}, "agreement": "They agree on its sign, and span 0.13 eV (3% of ωB97M-V's).", "of_which_eV": {"zero-point": -0.06, "spin–orbit": -0.04}}, {"dissociative ionisation": "e⁻ + ZrEtCl3 → ZrEtCl2⁺ + Cl + 2 e⁻", "eV": {"ωB97M-V": 11.85, "PBE0-D3(BJ)": 11.78, "r²SCAN-D4": 11.84, "B2GP-PLYP-D3(BJ)": 11.88, "CCSD(T)": 11.89}, "agreement": "They agree on its sign, and span 0.11 eV (1% of ωB97M-V's).", "of_which_eV": {"zero-point": -0.04, "spin–orbit": -0.04}, "dissociation_energy_of_ZrEtCl3⁺_into_these_in_ωB97M-V_eV": 2.87}, {"dissociative ionisation": "e⁻ + ZrEtCl3 → ZrEtCl2 + Cl⁺ + 2 e⁻", "eV": {"ωB97M-V": 18.05, "PBE0-D3(BJ)": 17.99, "r²SCAN-D4": 18.11, "B2GP-PLYP-D3(BJ)": 18.04, "CCSD(T)": 18.0}, "agreement": "They agree on its sign, and span 0.12 eV (1% of ωB97M-V's).", "of_which_eV": {"zero-point": -0.06, "spin–orbit": -0.01}, "dissociation_energy_of_ZrEtCl3⁺_into_these_in_ωB97M-V_eV": 9.08}, {"dissociative attachment": "e⁻ + ZrEtCl3 → ZrEtCl2⁻ (rearranged) + Cl", "eV": {"ωB97M-V": 4.06, "PBE0-D3(BJ)": 4.14, "r²SCAN-D4": 4.19, "B2GP-PLYP-D3(BJ)": 4.16, "CCSD(T)": 3.99}, "agreement": "They agree on its sign, and span 0.20 eV (5% of ωB97M-V's).", "of_which_eV": {"zero-point": -0.09, "spin–orbit": -0.04}, "dissociation_energy_of_ZrEtCl3⁻_into_these_in_ωB97M-V_eV": 5.31}, {"dissociative attachment": "e⁻ + ZrEtCl3 → ZrEtCl2 + Cl⁻", "eV": {"ωB97M-V": 1.48, "PBE0-D3(BJ)": 1.5, "r²SCAN-D4": 1.51, "B2GP-PLYP-D3(BJ)": 1.64, "CCSD(T)": 1.57}, "agreement": "They agree on its sign, and span 0.16 eV (11% of ωB97M-V's).", "of_which_eV": {"zero-point": -0.06, "spin–orbit": 0.0}, "dissociation_energy_of_ZrEtCl3⁻_into_these_in_ωB97M-V_eV": 2.73}, {"ion pair": "e⁻ + ZrEtCl3 → ZrEtCl2⁺ + Cl⁻ + e⁻", "eV": {"ωB97M-V": 8.26, "PBE0-D3(BJ)": 8.26, "r²SCAN-D4": 8.27, "B2GP-PLYP-D3(BJ)": 8.38, "CCSD(T)": 8.37}, "agreement": "They agree on its sign, and span 0.12 eV (1% of ωB97M-V's).", "of_which_eV": {"zero-point": -0.04, "spin–orbit": 0.0}}]}], "notes": ["In ωB97M-V the lowest dissociative ionisation here is e⁻ + ZrEtCl3 → ZrCl3⁺ + C2H5 + 2 e⁻, at 10.69 eV. It's the lowest in the other methods too.", "In ωB97M-V the lowest dissociative attachment here is e⁻ + ZrEtCl3 → ZrCl3⁻ + C2H5, at 1.38 eV. It's the lowest in the other methods too."]}, "structures": [{"species": "ZrEtCl3", "spin": "singlet", "in_ωB97X-D3(BJ)": {"parts": [{"part": "Zr", "count": 1, "Hirshfeld_charge_e": 0.65}, {"part": "Et", "count": 1, "distances_Å": {"Zr–C": 2.166}, "Hirshfeld_charge_e": -0.11}, {"part": "Cl", "count": 3, "distances_Å": {"Zr–Cl": 2.333}, "Hirshfeld_charge_e": -0.18}], "angles_degrees": {"C–Zr–Cl": [105], "Cl–Zr–Cl": [113, 114]}, "zero_point_energy_eV": 1.839, "atoms_Å": "Zr 0.000 0.000 0.000; C 0.779 -0.374 -2.918; C 0.321 -1.248 -1.741; H 0.034 0.387 -3.168; H 0.945 -0.971 -3.820; H 1.717 0.142 -2.694; H -0.614 -1.775 -1.972; H 1.068 -2.013 -1.494; Cl -1.677 1.493 -0.635; Cl -0.666 -1.455 1.692; Cl 2.067 0.997 0.415"}}, {"species": "ZrEtCl3⁺", "spin": "doublet", "⟨S²⟩_in_ωB97M-V": 0.75, "starts_relaxed": {"by the learned potential": 20, "by DFT": 3}, "in_ωB97X-D3(BJ)": {"parts": [{"part": "Zr", "count": 1, "Hirshfeld_charge_e": 0.74, "Hirshfeld_spin": 0.18}, {"part": "Et", "count": 1, "distances_Å": {"Zr–C": 2.442}, "Hirshfeld_charge_e": 0.45, "Hirshfeld_spin": 0.79}, {"part": "Cl", "count": 3, "distances_Å": {"Zr–Cl": 2.271}, "Hirshfeld_charge_e": -0.06, "Hirshfeld_spin": 0.01}], "angles_degrees": {"C–Zr–Cl": [99, 107, 113], "Cl–Zr–Cl": [111, 112, 114]}, "zero_point_energy_eV": 1.796, "atoms_Å": "Zr 0.000 0.000 0.000; C 1.853 1.447 -1.429; C 0.648 0.952 -2.154; H 2.335 0.711 -0.760; H 2.636 1.599 -2.193; H 1.700 2.395 -0.914; H 0.681 -0.013 -2.666; H -0.116 1.649 -2.488; Cl -2.135 -0.580 -0.511; Cl 1.303 -1.835 0.346; Cl 0.077 1.517 1.695"}}, {"species": "ZrEtCl3⁻", "spin": "doublet", "⟨S²⟩_in_ωB97M-V": 0.75, "starts_relaxed": {"by the learned potential": 20, "by DFT": 3}, "in_ωB97X-D3(BJ)": {"parts": [{"part": "Zr", "count": 1, "Hirshfeld_charge_e": 0.37, "Hirshfeld_spin": 0.84}, {"part": "Et", "count": 1, "distances_Å": {"Zr–C": 2.255}, "Hirshfeld_charge_e": -0.34, "Hirshfeld_spin": 0.04}, {"part": "Cl", "count": 2, "distances_Å": {"Zr–Cl": 2.442}, "Hirshfeld_charge_e": -0.34, "Hirshfeld_spin": 0.04}, {"part": "Cl", "count": 1, "distances_Å": {"Zr–Cl": 2.444}, "Hirshfeld_charge_e": -0.36, "Hirshfeld_spin": 0.04}], "angles_degrees": {"C–Zr–Cl": [95, 126], "Cl–Zr–Cl": [104, 135]}, "zero_point_energy_eV": 1.804, "atoms_Å": "Zr 0.000 0.000 0.000; C 0.907 -0.254 -3.004; C 0.451 -1.181 -1.867; H 0.136 0.488 -3.238; H 1.137 -0.786 -3.938; H 1.810 0.299 -2.721; H -0.444 -1.741 -2.170; H 1.229 -1.927 -1.650; Cl -1.970 1.117 -0.913; Cl -0.773 -0.921 2.128; Cl 2.317 0.640 0.427"}}], "notes_on_the_results": {"doubts": ["The methods disagree on the spin of ZrCl3⁻: the triplet is lower in PBE0-D3(BJ), by up to 0.02 eV. The relaxed ZrCl3⁻ is taken as the singlet in every method.", "In the reference determinant of B2GP-PLYP-D3(BJ), ZrCl3⁻ is a mixture of spins (⟨S²⟩ is 0.62, against 0.00 for a pure singlet), which makes B2GP-PLYP-D3(BJ) less sure.", "The triplet of ZrEtCl2⁻ lies too close to its singlet to be sure of its spin."]}, "run_times": ["ωB97X-D3(BJ) relaxations of a neutral species, with its vibrations, and its single points in four functionals and with spin–orbit coupling, and its ions at that structure, its Hartree–Fock orbitals and its dipole in small fields, in PySCF, 2 runs (10 to 11 atoms): 960 to 1,041 s each on 8 vCPUs (AMD EPYC, Intel Xeon).", "CCSD(T) in a quadruple-zeta basis, in PySCF, 18 runs (4 to 11 atoms): 79 to 5,741 s each on 16 vCPUs (AMD EPYC, Intel Xeon).", "search over the ions' shapes, conformers and spins, with the learned potential OrbMol-v2, 4 runs (4 to 11 atoms): 20 to 49 s each on 4 vCPUs (AMD EPYC, Intel Xeon).", "ωB97X-D3(BJ) relaxations of a cation, with its vibrations, and its single points in four functionals and with spin–orbit coupling, in PySCF, 2 runs (10 to 11 atoms): 475 to 1,434 s each on 8 vCPUs (AMD EPYC).", "ωB97X-D3(BJ) relaxations of an anion, with its vibrations, and its single points in four functionals and with spin–orbit coupling, in PySCF, 2 runs (10 to 11 atoms): 1,236 to 1,374 s each on 8 vCPUs (AMD EPYC).", "ωB97X-D3(BJ) relaxations of a neutral species, with its vibrations, and its single points in four functionals and with spin–orbit coupling, and its ions at that structure, its Hartree–Fock orbitals and its dipole in small fields, in PySCF, 3 runs (1 to 7 atoms): 20 to 479 s each on 4 vCPUs (AMD EPYC).", "ωB97X-D3(BJ) relaxations of a cation, with its vibrations, and its single points in four functionals and with spin–orbit coupling, in PySCF, 3 runs (1 to 7 atoms): 14 to 255 s each on 4 vCPUs (AMD EPYC).", "ωB97X-D3(BJ) relaxations of an anion, with its vibrations, and its single points in four functionals and with spin–orbit coupling, in PySCF, 3 runs (1 to 7 atoms): 13 to 1,141 s each on 4 vCPUs (AMD EPYC, Intel Xeon).", "CCSD(T) in a quadruple-zeta basis, in PySCF, 6 runs (1 to 7 atoms): 6 to 39 s each on 4 vCPUs (AMD EPYC)."]}